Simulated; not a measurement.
{"step": "CH3C(C)C(CC)CHCHCC* → CCCHCHCCC* + CH3CC*", "face": "Ru(0001)", "about": "Part of a network of reactions for the thermal atomic layer deposition of Ru on itself. The slab was cut from the crystal at rev-vdW-DF2's lattice (a = 2.711, c = 4.276 Å), and is 6.4 Å thick, with its lowest 50% of atoms held. In rev-vdW-DF2's tests of this slab with Cl, CO and an adatom, a finer k-mesh than the energies' moved an energy of adsorption by up to 0.01 eV (0.5%), a wider cell (where the site was the same) by 0.01 eV (0.6%), and more held layers by 0.07 eV (3.3%), where the percentages are of those energies' mean size.", "method": "Plane-wave PAW DFT in our DFT code. rev-vdW-DF2 made the structures and vibrations, from starts that learned potentials proposed, and r²SCAN+rVV10, optB88-vdW and RPBE are single points on those structures. optB88-vdW is close kin to rev-vdW-DF2, so their agreement shows little, and RPBE has no dispersion, so it binds large fragments too weakly. A star marks what is adsorbed. Each fragment is alone in its cell on a clean face, where a film that grows is crowded and rough. Energies are electronic, with no zero-point energy unless they say so. The slab is Ru100, with its lowest 50 atoms held, in a cell of 1.59 nm² by 25 Å, with a dipole correction. Its k-mesh is 2×2 shifted for structures and 3×3 shifted for energies, which are extrapolated from a Gaussian smearing of 0.2 eV. Each energy had a search for lower electronic states. rev-vdW-DF2's also tested for a magnet, and the other methods have spin only where it found one. Wavenumbers are with the slab held still, so by the reduced mass the stretch of a bond to one of its atoms is too low, by up to about half where that atom is much the lighter. Reactants and products are each at their lowest found, and apart, from runs that aren't among those timed here. Atoms count as bonded within 1.22 times the sum of their covalent radii plus 0.1 Å, and hollows of different stacking aren't told apart.", "search": "The learned potential PET-MAD began 18 scans and 40 guesses with the bonds half made, and refined the lowest, which it also tried at 24 other places. Another learned potential climbed from 32 copies of the lowest tops. DFT tried 1 of the lowest paths, and a lower one may exist. Moves between sites and conformers are taken to be faster than the step. One calculator jumped between all these structures, which is the likely cause of any warning on its trajectory's energy.", "known_errors": ["Against 15 barriers of small molecules on Ru, Rh, Ir and NiAl, derived from measurements (three are those of functionals that match molecular beams, one of them RPBE), the mean absolute error was 0.41 eV (46% of the mean size) in rev-vdW-DF2, 0.50 (55%) in r²SCAN+rVV10, 0.35 (39%) in optB88-vdW and 0.16 (18%) in RPBE. On average rev-vdW-DF2 put the 7 from the gas 0.56 eV (77%) too low, the 5 splittings on the surface 0.29 eV (31%) too low and the 3 recombinations 0.28 eV (22%) too high. In rev-vdW-DF2, 29 differences between them of over 0.2 eV (0.87 on average) were 58% off, and 86% had the right sign. So rev-vdW-DF2 missed our pass mark (0.2 eV and 25%, with differences under 50% off and 85% right in sign). RPBE met it. Trends between faces are barely tested. No measured case had a halogen, a precursor or a large ligand, or was on Mo or a silicide.", "A random 162 steps were searched again on PET-MAD alone, about three times as hard and from another seed. In rev-vdW-DF2 its top was over 0.1 eV lower (about 14% of a typical barrier) in 24, and that much higher in 11. Only 10 of the lower ones were converged saddles that lead to the products, and those were at most 0.5 eV lower.", "As a test of the program alone, VASP made r²SCAN+rVV10 single points on the same structures for 1099 steps of smaller fragments without spin. Its barriers differed from our DFT code's by a mean 0.004 eV (0.6% of their mean size), and by at most 0.03."], "outcome": "The top is a saddle that was converged on DFT's forces, with a negative curvature along its mode. DFT relaxations from its two sides gave the structures before and after it. Those could stop at 0.05 eV/Å, so either may be a shelf and no true minimum.", "top_above_the_reactants_eV": {"rev-vdW-DF2": 1.08, "r²SCAN+rVV10": 1.16, "optB88-vdW": 0.99, "RPBE": 0.87, "range": "0.29 eV, 28% of their mean size (0.17 eV without RPBE)"}, "reaction_energy_eV": {"rev-vdW-DF2": 0.01, "r²SCAN+rVV10": -0.11, "optB88-vdW": 0.04, "RPBE": -0.14, "range": "0.18 eV, of values near zero (0.15 eV without RPBE)", "signs": "differ"}, "rates": {"about": "By transition-state theory, at kT/h over the highest in free energy of the top and the two sides, with no tunnelling, diffusion or count of equivalent paths. Where two fragments meet, a constant is per site, and is to be multiplied by both coverages. The adsorbate's atoms vibrate harmonically on a rigid slab, with imaginary modes and those under 50 cm⁻¹ raised to that, which understates the entropy of what is loosely bound.", "°C": [200, 300, 400], "forward": {"rev-vdW-DF2_zero_point_change_to_the_top_eV": -0.07, "rev-vdW-DF2_prefactor_over_the_top_at_300_°C_per_s": "2.0e+13", "log10_rate_constant_per_s": {"rev-vdW-DF2": [2.4, 4.4, 5.8], "r²SCAN+rVV10": [1.6, 3.7, 5.2], "optB88-vdW": [3.4, 5.2, 6.5], "RPBE": [4.7, 6.2, 7.4], "range": [3.1, 2.5, 2.2], "range_without_RPBE": [1.8, 1.5, 1.3]}}, "backward": {"rev-vdW-DF2_zero_point_change_to_the_top_eV": 0.01, "rev-vdW-DF2_prefactor_over_the_top_at_300_°C_per_s": "2.1e+12", "log10_rate_constant_per_s": {"rev-vdW-DF2": [0.8, 2.8, 4.2], "r²SCAN+rVV10": [-1.3, 1.1, 2.7], "optB88-vdW": [2.1, 3.9, 5.2], "RPBE": [1.5, 3.4, 4.7], "range": [3.4, 2.8, 2.5], "range_without_RPBE": [3.4, 2.8, 2.5]}}}, "in_rev-vdW-DF2": {"apart": {"CH3C(C)C(CC)CHCHCC*": "C to 3 Ru (×5); C to 1 Ru (×4)", "CH3CC*": "C to 3 Ru (×2)", "CCCHCHCCC*": "C to 3 Ru (×4); C to 2 Ru; C to 1 Ru (×2)"}, "along_the_path": {"before": {"eV_against_the_top_on_the_structures_mesh": -0.93, "parting_C7–C10_Å": 1.51, "bonded": "C to 3 Ru (×5); C to 1 Ru (×2)"}, "top": {"eV_against_the_top_on_the_structures_mesh": 0.0, "parting_C7–C10_Å": 2.23, "bonded": "C to 3 Ru (×4); C to 1 Ru (×2); C to 2 Ru"}, "after": {"eV_against_the_top_on_the_structures_mesh": -0.84, "parting_C7–C10_Å": 4.22, "bonded": "C to 3 Ru (×5); C to 1 Ru; C to 2 Ru"}}, "at_the_top": {"bonds_to_the_slab_Å": {"C1–Ru(s)": [1.96, 2.04, 2.07], "C2–Ru(s)": [2.2, 2.25, 2.37], "C7–Ru(s)": [2.07], "C8–Ru(s)": [2.22, 2.24], "C9–Ru(s)": [1.97, 2.23, 2.23], "C10–Ru(s)": [2.12], "C11–Ru(s)": [1.99, 2.03, 2.11]}, "own_bonds_Å": {"C1–C2": 1.41, "C2–C3": 1.44, "C3–C5": 1.37, "C5–C7": 1.43, "C7–C8": 1.4, "C8–C9": 1.33, "C10–C11": 1.37, "C10–C12": 1.48}, "bader_charge_e": -1.92, "bader_charges_e": {"C1": -0.53, "C2": -0.28, "C3": 0.02, "C5": 0.02, "C7": -0.1, "C8": -0.36, "C9": -0.32, "C10": -0.18, "C11": -0.44, "C12": 0.06}, "work_function_eV": {"clean": 5.29, "with_it": 4.74}, "d_band_centre_of_the_bonded_atoms_when_clean_eV": -1.46, "largest_move_of_a_slab_atom_Å": 0.31, "wavenumbers_cm-1": "445i 101 129 182 208 228 253 276 298 313 315 336 344 362 402 411 478 489 502 516 544 560 693 755 884 896 899 944 983 1015 1113 1195 1278 1335 1387 1396 1413 1428 1471 1644 2921 2980 3011 3059 3079", "structure_Å": "C1 0.00 0.00 1.22; C2 -1.07 0.78 1.72; C3 -1.41 1.12 3.07; H4 -0.71 0.89 3.88; C5 -2.64 1.70 3.28; H6 -2.97 2.03 4.26; C7 -3.49 1.76 2.14; C8 -4.55 2.62 1.81; C9 -5.65 3.31 1.52; C10 -4.47 -0.24 2.07; C11 -5.56 0.04 1.30; C12 -4.18 -0.94 3.34; H13 -4.62 -0.41 4.20; H14 -4.62 -1.95 3.29; H15 -3.10 -1.05 3.50; Ru(s) -0.02 1.69 0.02; Ru(s) 1.40 -0.80 0.10; Ru(s) -1.44 -0.86 0.05; Ru(s) -2.63 1.51 0.27; Ru(s) -5.47 1.64 0.04; Ru(s) -4.08 3.92 0.05; Ru(s) -6.83 3.95 0.08; Ru(s) -4.07 -0.78 0.06; Ru(s) -6.88 -0.81 0.07"}}, "notes": ["Whatever has over nine atoms other than H is in a wider cell than the rest. Each energy is taken against its own cell's clean slab."], "run_times": ["a search for a fragment's poses with the learned potential PET-MAD (115 atoms): 1,230 s on 16 vCPUs (AMD EPYC).", "a search for a step's saddles with the learned potential PET-MAD (115 atoms): 1,396 s on 16 vCPUs (AMD EPYC).", "rev-vdW-DF2 search for a saddle and its ends in our DFT code, with the learned potential PET-MAD choosing the steps (115 atoms): 1,496 s on 16 vCPUs (AMD EPYC).", "rev-vdW-DF2 relaxation of a slab in our DFT code (100 atoms): 82 s on 16 vCPUs (AMD EPYC).", "rev-vdW-DF2 single point on a slab in our DFT code, with a search for lower electronic states, 3 runs (100 to 115 atoms): 47 to 1,400 s each on 16 vCPUs (AMD EPYC).", "r²SCAN+rVV10 single point on a slab in our DFT code, with a search for lower electronic states, 2 runs (100 to 115 atoms): 266 to 533 s each on 16 vCPUs (AMD EPYC).", "optB88-vdW single point on a slab in our DFT code, with a search for lower electronic states, 2 runs (100 to 115 atoms): 78 to 149 s each on 16 vCPUs (AMD EPYC).", "RPBE single point on a slab in our DFT code, with a search for lower electronic states, 2 runs (100 to 115 atoms): 54 to 152 s each on 16 vCPUs (AMD EPYC).", "searches for saddles and their ends with a learned potential, and not DFT (115 atoms): 19 s on one shared H100.", "rev-vdW-DF2 force constants of an adsorbate by finite differences in our DFT code, 3 runs (115 atoms): 1,454 to 1,758 s each on 16 vCPUs (AMD EPYC)."]}